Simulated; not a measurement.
{"formula": "TiTaFeRu", "space_group": "F-43m", "property": "magnetic ground state among collinear orders", "method": {"name": "r²SCAN", "program": "dft", "known_error": "On metals of V to Ni other than oxides and halides in our tests, it told rightly whether a magnet has a net moment or is an antiferromagnet in 82 of 96, made strong magnets' net moments 14% too large on average, and gave moments to 13 of 22 that have no magnetic order. Its competing phases and elements may have used any of our builds. Put on one zero, their energies agreed within 0.13 meV per atom in nine of ten, but about one magnetic run in fifty ended in another state."}, "notes": ["The moments are spins alone, and a site's is that within a sphere whose radius is about 0.4 of its atom's shortest bond.", "The values with spin–orbit coupling rest on a further run, with no atom moved and the spins started along c. All the others leave it out.", "r²SCAN puts the magnetic metals Cr, Fe and Co too low in energy beside many of their compounds, so one that has been made can seem unstable, most of all where that element is among its competing phases.", "Plain r²SCAN's moments in the antiferromagnetic metals that we tested were about right where the measured ones are large, but 1 to 2 μB too high where those are about 2 μB or less. Plain r²SCAN also gives moments, small or large, to many metals that have no magnetic order."], "caution": "Some of these results are doubtful; see the notes after them.", "structure": {"cell": {"a": 6.155}, "sites": [["Ti", "4a", 0, 0, 0], ["Ta", "4b", 0.5, 0.5, 0.5], ["Fe", "4c", 0.25, 0.25, 0.25], ["Ru", "4d", 0.75, 0.75, 0.75]], "relaxed_in": "r²SCAN", "starting_structure": "a calculated one from the Alexandria database"}, "values": {"magnetic_order": "antiferromagnetic", "kind_of_order_is_decided_in_this_method": true, "net_moment_μB_per_formula_unit": 0.0, "site_moments_μB": {"Fe": [1.71, -1.71], "Ru": [0.07, -0.07]}, "with_spin_orbit": {"sizes_of_spin_moments_μB": {"Fe": 1.7}}, "without_it_on_the_same_k_points": {"sizes_of_spin_moments_μB": {"Fe": 1.7}}, "list_of_orders": [{"order": "the ground state's order (spins opposed in 2/3 of the Fe–Fe pairs at 4.35 Å and none at 6.16 Å)", "energy_meV_per_magnetic_atom": -17.6}, {"order": "parallel spins", "energy_meV_per_magnetic_atom": 0}, {"order": "spins opposed in 2/3 of the Fe–Fe pairs at 4.35 Å and 1/3 at 6.16 Å", "energy_meV_per_magnetic_atom": 28}, {"order": "spins opposed in half of the Fe–Fe pairs at 4.35 Å and all at 6.16 Å", "energy_meV_per_magnetic_atom": 99}]}, "ground_state": {"method": "r²SCAN", "program": "dft", "energy_above_hull_meV_per_atom": 82}, "notes_on_the_results": {"notes": ["By their coarse meshes of k-points, the list's energies can be several meV off.", "Spins are opposed in 2/3 of the Fe–Fe pairs at 4.35 Å and in none at 6.16 Å. The spins form alternating (100) layers, 3.1 Å apart.", "This is the lowest state found from nine collinear starts. The list's distances and energies, per Fe, are from rougher runs with fewer k-points, on the structure relaxed from parallel spins. With the full k-points, and relaxed only where that promised a gain, this state lies 16.5 meV per Fe below parallel spins. Relaxing this order promised next to no gain, so its structure is the one to which the parallel start relaxed. The list leaves out the state without moments, which lies at +312."]}}